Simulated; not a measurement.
{"material": "amorphous Si₉₄La₆ oxynitride with 48% N", "family": "silicate glasses and oxynitrides", "design": {"base": "Si", "second": "La", "second_percent": 6, "third": null, "third_percent": 0, "fourth": null, "fourth_percent": 0, "nitrogen": 48}, "nominal_atomic_percent": {"La": 2.32, "N": 29.46, "O": 31.91, "Si": 36.31}, "method": "One cell of this glass, which learned potentials quenched from the melt and DFT then relaxed. One cell's values scatter about the glass's. Springs kept the hot anions from pairing. So fast a quench leaves more disorder than a real glass has, and the composition may really crystallise or unmix. VASP then calculated the cells in r²SCAN+rVV10 at one k-point, without spin. A cell counts as relaxed if no force is over 0.15 eV/Å. A learned potential proposes how the ions follow a strain or a field, and directions in which it slides are pinned. That can leave one cell's modulus a fifth too high. The moduli are Voigt's averages, an upper bound. Neighbours are counted within 1.32 times the cation's usual distance to its three nearest anions, and their means are over the cations. The mean bond length averages each kind of bond's median. The formation energy is from the elements' crystals and molecules, whose runs had their own cutoff and k-meshes, with no correction. The electrons' responses are plain r²SCAN's. The spectrum is of independent electrons on a finer mesh, with the empty bands raised by HSE06's shift. Tauc's line is fitted where α is 30,000 to 200,000 per cm, and no gap is given where it ends well below the cells' lowest transitions. The index is at 633 nm, from ε∞ in a finite field, with that spectrum's dispersion.", "check_against_measurements": {"summary": "Against measurements on dense films and bulk glasses of oxides and oxynitrides, this method's mean error, and its root-mean-square error in a change, were: density 1% low and 5% (45 cases); Young's modulus 18% low and 21% (29 cases); index 1% high and 3% (34 cases); dielectric constant κ 3% low and 37% (76 cases); Tauc gap 13% low and 23% (31 cases, and 1 with no value). Over amorphous materials of all sorts, they were 1% high and 2% for 50 bond lengths, and 1% high and 13% for 53 coordination numbers. No formation energy or thermal conductivity was compared.", "properties": {"density": {"bar": "met", "least_change_taken_as_resolved": "12%"}, "Young's modulus": {"bar": "missed, with an error in a change of 21% (23% among films), against a bar of 11% and 64% for predicting no change", "least_change_taken_as_resolved": "26%"}, "refractive index": {"bar": "missed, with an error in a change of 4.1% among films, against a bar of 3.5% and 19% for predicting no change", "least_change_taken_as_resolved": "7%"}, "dielectric constant κ": {"bar": "missed, with an error in a change of 37% (45% among films), against a bar of 15% and 90% for predicting no change", "least_change_taken_as_resolved": "57%"}, "Tauc gap": {"bar": "missed, with an error in a change of 23%, against a bar of 9% and 39% for predicting no change", "least_change_taken_as_resolved": "26%"}, "mean bond length": {"bar": "missed, with an error in a change of 2.7% among films, against a bar of 2% and 22% for predicting no change", "least_change_taken_as_resolved": "4%"}, "mean coordination number": {"bar": "missed, with an error in a change of 13% (15% among films), against a bar of 10% and 69% for predicting no change", "least_change_taken_as_resolved": "17%"}}}, "atoms_in_the_cell": {"La": 2, "N": 28, "O": 31, "Si": 35}, "density_g_per_cm3": 3.157, "youngs_modulus_gpa": 157.377, "mean_coordination": 4.081, "mean_bond_length_angstrom": 1.742, "formation_energy_ev_per_atom": -2.01, "bulk_modulus_gpa": 117.745, "shear_modulus_gpa": 61.608, "failures": [], "structure_from_the_learned_potential": {"cubic_cell_side_angstrom": 10.422, "positions_angstrom": {"La": [[1.019, 8.833, 9.033], [2.936, 2.099, 9.477]], "N": [[2.543, 0.426, 0.759], [3.042, 9.086, 5.762], [9.411, 1.221, 4.372], [1.011, 8.659, 4.18], [6.047, 4.03, 2.432], [8.282, 2.25, 1.858], [4.365, 5.567, 1.593], [8.876, 8.715, 4.817], [4.785, 0.745, 2.362], [5.341, 7.207, 8.897], [0.461, 7.931, 6.89], [0.656, 3.319, 4.811], [3.548, 1.009, 7.492], [10.171, 0.043, 1.927], [2.843, 7.368, 10.203], [0.682, 2.279, 2.155], [9.958, 5.984, 0.346], [0.619, 4.909, 2.947], [6.544, 2.221, 9.961], [8.395, 8.103, 2.029], [7.02, 9.973, 3.851], [4.487, 1.272, 4.757], [2.164, 0.565, 3.496], [5.96, 2.126, 6.841], [10.186, 6.075, 5.331], [3.142, 3.17, 2.936], [4.998, 4.744, 7.262], [2.528, 6.033, 6.436]], "O": [[8.654, 4.116, 9.88], [6.082, 4.811, 9.868], [0.553, 3.334, 9.352], [3.49, 9.03, 8.375], [7.987, 0.366, 6.409], [3.283, 8.813, 2.378], [1.179, 7.296, 1.942], [6.929, 9.596, 8.424], [9.656, 8.576, 0.022], [7.743, 10.349, 0.743], [6.766, 2.144, 4.028], [1.868, 4.981, 0.765], [2.972, 6.939, 3.988], [7.173, 7.267, 6.911], [1.076, 0.593, 5.89], [6.854, 7.085, 4.146], [8.577, 4.151, 3.793], [7.886, 7.269, 9.465], [9.067, 1.467, 9.604], [7.357, 6.032, 1.207], [3.65, 4.961, 9.458], [3.244, 3.215, 6.25], [4.879, 7.069, 5.808], [4.779, 9.296, 0.256], [5.444, 9.854, 6.555], [1.045, 0.862, 8.836], [0.189, 5.474, 8.119], [6.799, 4.942, 5.568], [7.513, 3.988, 7.828], [4.325, 4.822, 4.558], [9.961, 2.249, 7.094]], "Si": [[7.83, 1.49, 0.316], [10.278, 7.878, 5.265], [6.609, 0.351, 7.227], [8.541, 7.052, 0.559], [5.862, 0.794, 3.732], [6.018, 5.205, 1.193], [3.896, 10.005, 1.438], [7.708, 8.349, 3.583], [1.354, 0.691, 1.941], [1.83, 9.984, 4.871], [0.692, 5.811, 1.549], [7.224, 3.602, 9.371], [0.084, 1.881, 5.577], [4.401, 4.4, 2.971], [6.432, 6.56, 5.627], [8.383, 10.354, 4.892], [4.15, 8.204, 9.629], [3.68, 4.771, 6.096], [1.413, 3.403, 3.188], [3.31, 7.376, 5.519], [3.166, 5.848, 0.36], [3.561, 1.527, 3.366], [10.086, 4.773, 9.507], [10.288, 1.944, 8.68], [0.764, 6.243, 6.786], [10.05, 4.694, 4.326], [9.624, 1.533, 2.648], [3.877, 9.868, 7.03], [6.383, 3.824, 6.72], [7.449, 3.223, 3.022], [4.301, 1.932, 6.311], [2.106, 7.949, 3.069], [9.028, 9.467, 1.216], [6.885, 7.924, 8.39], [4.996, 5.534, 8.737]]}}, "structure_relaxed_by_dft": {"cubic_cell_side_angstrom": 10.417, "positions_angstrom": {"La": [[1.025, 8.846, 9.019], [2.931, 2.107, 9.461]], "N": [[2.536, 0.418, 0.755], [3.048, 9.079, 5.749], [9.407, 1.228, 4.37], [1.009, 8.661, 4.17], [6.051, 4.039, 2.444], [8.269, 2.256, 1.853], [4.355, 5.555, 1.587], [8.874, 8.713, 4.813], [4.779, 0.742, 2.361], [5.342, 7.2, 8.895], [0.473, 7.929, 6.883], [0.658, 3.32, 4.809], [3.558, 0.996, 7.493], [10.157, 0.053, 1.916], [2.831, 7.365, 10.191], [0.682, 2.282, 2.157], [9.953, 5.982, 0.351], [0.617, 4.916, 2.954], [6.546, 2.218, 9.952], [8.388, 8.098, 2.03], [7.019, 9.972, 3.853], [4.492, 1.292, 4.752], [2.166, 0.569, 3.492], [5.965, 2.119, 6.842], [10.181, 6.078, 5.338], [3.141, 3.171, 2.923], [5.0, 4.733, 7.264], [2.529, 6.032, 6.438]], "O": [[8.65, 4.115, 9.89], [6.075, 4.806, 9.873], [0.543, 3.327, 9.349], [3.491, 9.009, 8.36], [7.996, 0.358, 6.416], [3.292, 8.81, 2.375], [1.186, 7.293, 1.936], [6.923, 9.592, 8.426], [9.647, 8.573, 0.018], [7.727, 10.336, 0.751], [6.771, 2.141, 4.032], [1.857, 4.968, 0.759], [2.965, 6.928, 3.981], [7.174, 7.264, 6.905], [1.081, 0.595, 5.885], [6.851, 7.081, 4.139], [8.583, 4.142, 3.802], [7.894, 7.253, 9.445], [9.057, 1.448, 9.596], [7.347, 6.042, 1.202], [3.639, 4.952, 9.452], [3.239, 3.208, 6.267], [4.879, 7.058, 5.805], [4.776, 9.292, 0.245], [5.448, 9.852, 6.544], [1.037, 0.861, 8.822], [0.197, 5.477, 8.129], [6.799, 4.934, 5.564], [7.514, 3.995, 7.831], [4.323, 4.809, 4.565], [9.949, 2.249, 7.089]], "Si": [[7.816, 1.481, 0.32], [10.279, 7.881, 5.263], [6.608, 0.362, 7.229], [8.539, 7.053, 0.553], [5.861, 0.799, 3.725], [6.013, 5.207, 1.201], [3.894, 10.004, 1.428], [7.703, 8.347, 3.584], [1.347, 0.691, 1.939], [1.835, 9.982, 4.861], [0.69, 5.809, 1.553], [7.222, 3.602, 9.375], [0.085, 1.883, 5.571], [4.4, 4.4, 2.975], [6.432, 6.555, 5.623], [8.382, 10.355, 4.893], [4.148, 8.192, 9.622], [3.679, 4.765, 6.105], [1.413, 3.409, 3.185], [3.308, 7.367, 5.515], [3.152, 5.845, 0.356], [3.559, 1.53, 3.367], [10.083, 4.772, 9.514], [10.271, 1.943, 8.673], [0.769, 6.243, 6.789], [10.05, 4.695, 4.335], [9.613, 1.544, 2.644], [3.881, 9.853, 7.02], [6.386, 3.817, 6.719], [7.448, 3.225, 3.028], [4.302, 1.928, 6.316], [2.109, 7.95, 3.065], [9.018, 9.462, 1.219], [6.881, 7.921, 8.386], [4.99, 5.527, 8.734]]}}, "run_times": ["melt and quench on the learned potential PET-MAD-S 1.6 (with VASP's single points, to correct its pressure), 6 runs (96 to 101 atoms): 4,641 to 5,703 s each on 4 vCPUs (AMD EPYC, Intel Xeon).", "r²SCAN+rVV10 relaxation in VASP, 6 runs (96 to 101 atoms): 159 to 452 s each on 16 vCPUs (AMD EPYC, Intel Xeon).", "r²SCAN response to a field in VASP, 4 runs (96 to 101 atoms): 710 to 1,481 s each on 16 vCPUs (AMD EPYC, Intel Xeon).", "r²SCAN+rVV10 force constants in VASP, 4 runs (96 to 101 atoms): 312 to 474 s each on 16 vCPUs (AMD EPYC, Intel Xeon).", "r²SCAN+rVV10 elastic constants in VASP, 6 runs (96 to 101 atoms): 694 to 1,317 s each on 16 vCPUs (AMD EPYC, Intel Xeon).", "HSE06 levels in VASP, 4 runs (96 to 101 atoms): 138 to 175 s each on 16 vCPUs (AMD EPYC, Intel Xeon).", "r²SCAN optical spectrum in VASP, 4 runs (96 to 101 atoms): 496 to 744 s each on 16 vCPUs (AMD EPYC, Intel Xeon)."]}